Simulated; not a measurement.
{"title": "Ligand exchange on a hydrogen-ended face, on Si(100)-(2×1), with one H on each dimer atom: Al(OiPr)₃ monomer binds at Si–H and loses OiPr as iPrOH", "sort": "ligand exchange on a hydrogen-ended face", "process": "Steps of this sort occur in a precursor's half-cycle of atomic layer deposition. These molecules and this surface are one of many combinations that were calculated for comparison, and need not be a working process.", "equation": "Si–H* + Al(OiPr)₃ → Si–Al(OiPr)₂* + iPrOH", "notation": "A star marks what is bound to the surface. OiPr is isopropoxo. Al(OiPr)₃ arrives as a monomer. Such compounds can form dimers or chains, and the energies leave out what it takes to part those.", "surface": "Si(100)-(2×1), with one H on each dimer atom", "molecules": ["Al(OiPr)₃, triisopropoxoaluminium", "iPrOH, isopropanol"], "series": [{"series": "on several surfaces: Al(OiPr)₃ monomer binds at X–H and loses OiPr as iPrOH", "what_changes": "the surface", "here": "Si(100)-(2×1), with one H on each dimer atom"}, {"series": "on Si(100)-(2×1), with one H on each dimer atom: M(OiPr)₃ binds at Si–H and loses OiPr as iPrOH", "what_changes": "the central atom M", "here": "Al (monomer)"}, {"series": "on Si(100)-(2×1), with one H on each dimer atom: AlL₃ binds at Si–H and loses L as HL", "what_changes": "the ligand L", "here": "OiPr (monomer)"}], "method": {"slab": "The slab was cut from the bulk crystal, with 7 atomic layers and an H-capped back. The lowest 2 layers and their H are held. The cell has r²SCAN+rVV10's own lattice constants. This is the flat monohydride, whereas a wafer that was last cleaned in HF is rougher and richer in H. For this record DFT relaxed all but the 32 held atoms of the slab's 80 (Si₅₆H₂₄), in a periodic cell of 10.87 by 10.87 Å at 90° (1.18 nm²) that is 27.5 Å high. Any DFT that went into making the slab beforehand, as for its lattice constants, was done in our DFT code, another plane-wave PAW code.", "dft": "Plane-wave PAW DFT in VASP 6.6.1, with a cutoff of 500 eV, a 2×2 mesh of k-points shifted from Γ by 0.5 and 0.5 of a step, Gaussian smearing of 0.01 eV and a dipole correction. Each gas is one molecule in a box, at the same cutoff. The PAW datasets are VASP's Al, C_GW_new, H_GW, O_GW_new and Si, whose projectors are applied in real space on slabs. Structures were converged on r²SCAN+rVV10's own forces, to 0.03 eV/Å unless a doubt says otherwise, by our optimiser, in which a learned potential only chooses the next point. Each energy is then a single point from a fresh start, with its total moment held at a whole number. Where a closed shell on a slab had orbitals that polarise easily, or a narrow gap, a start with opposed moments was tried too, and a triplet if that won, if the gap was narrow or, in r²SCAN+rVV10, if one atom had filled and empty levels close together. A molecule with a small gap was tried at other total moments. Other methods began from r²SCAN+rVV10's moments, and on a slab kept an open shell's total. The lowest state is given, and that search can miss a lower one. The values in HSE06-D3(BJ), rev-vdW-DF2 and RPBE are such single points on r²SCAN+rVV10's structures, and not those methods' own minima or saddles. RPBE has no dispersion term, so can put a state that dispersion binds, as it does a large adsorbed molecule, far too high. Short launches in RPBE start each run, seed its spins, and print the charges of r²SCAN+rVV10's orbitals, which they then hold still. Their energies and forces, of which VASP can warn, aren't used.", "search": "Paths were searched with the potential PET-MAD (PET-MAD-S 1.6, learned from r²SCAN without spin), with D3(BJ) added. From 2 choices of reacting atoms it relaxed 224 poses with the bonds half made, tried to climb from 32 of them to saddles, and drove the bonds from 20 other starts, and found 50 paths, repeats included. A second learned potential made 185 further searches for saddles and relaxed 200 poses of the adsorbed gas. 4 of the lowest paths were then tried in DFT. The record gives one that runs downhill from the gas if there is one, and otherwise the lowest, preferring those without side reactions. Each saddle has a negative curvature in DFT, and was followed down on both sides. A lower path, or another reaction altogether, may exist. Any barrier between the gas and the path's start wasn't searched for in DFT.", "clusters": "A value “on a cluster” is the slab's in HSE06-D3(BJ), plus the named method's less HSE06-D3(BJ)'s on C9H31AlO3Si4, which is cut from each structure around the reacting atoms, with H on its 8 cut bonds. A gas is its own cluster. Those runs are PySCF's, all-electron and scalar-relativistic (X2C), with density fitting and no counterpoise correction. The functionals are in x2c-TZVPPall with added diffuse functions, and the VV10 and rVV10 terms are evaluated on densities that were converged without them. Whatever the cluster leaves out, such as most of a molecule's binding by dispersion, stays the hybrid's. As a test of the cut, the change from r²SCAN+rVV10 to HSE06-D3(BJ) in the barrier differs by 0.01 eV between cluster and slab, or 2% of that value. In six other cases, ωB97M-V's values on a cluster lay a mean 0.07 eV (6%) from its values on the whole slab in our DFT code, mostly binding more, and 0.19 eV (25%) for one adsorption.", "zero_point_terms": "They are harmonic, from the vibrations of 12 atoms at and around the reacting bonds, with all the others held. Each is for r²SCAN+rVV10's own states, and needn't suit a method whose value is between others. None is given for a value whose free molecule isn't wholly among those atoms. DFT's are from central differences of 0.03 Å, which soften the turning of an X–H, so that a free H₂'s or HF's reads up to about 200i cm⁻¹. "}, "known_errors": ["This sort of step hasn't been checked against measurements. Where 17 of our saddles' energies from the gas were set against experiments, mostly for small molecules on silicon and metals, r²SCAN+rVV10 was off by 0.38 eV on average (70% of their mean size), and too low in 16. On the same structures the error was 0.30 eV (55%) in rev-vdW-DF2, 0.28 eV (51%) in RPBE. These checks, and any counts of repeated searches, are from calculations in our DFT code, another code. On our DFT code's structures for 81 cases, VASP's barriers and energies differed from that code's by a mean 0.016 eV in r²SCAN+rVV10 (1.4% of their mean size), by 0.009 eV or less in HSE06-D3(BJ) and RPBE (under 1%), and by 0.031 eV in rev-vdW-DF2 (3%). In the 38 quickest of 64 cases that were repeated whole, r²SCAN+rVV10's values differed by a median 0.013 eV (1%). But three of those searches ended with another path or site, and had values up to fourfold, or 1.5 eV, apart.", "In 97 random steps of this kind, searched with one potential, a second search with twice the tries found a path more than 0.1 eV lower, or one with no barrier, in 16, where barriers averaged 0.9 eV. Three slower ones hadn't ended, and neither search can find a mechanism that wasn't among its routes.", "In our DFT code, a finer k-mesh moved barriers and reaction energies by under 0.01 eV on average (under 1%), and by 0.17 eV at most.", "Energies are electronic ones, extrapolated to no smearing, with no zero-point, thermal or entropy terms and no spin–orbit coupling. They hold for this slab and coverage, and the slab's size wasn't varied for this case."], "doubts": ["Some of these results are doubtful; see the notes after them."], "reacting_bonds": {"site_and_mechanism": "at a SiH bonded to three Si, with that group's own hydrogen", "bonds_to_form": ["H79–O85", "Al81–Si55"], "bonds_to_break": ["Si55–H79"], "bonds_free_to_break_or_stay": ["Al81–O85"]}, "outcome": "One saddle was found on the path. The path's largest rise is from the path's start to the products apart.", "values": [{"quantity": "barrier", "definition": "The energy of the saddle less that of the path's start.", "eV": {"r²SCAN+rVV10": 0.85, "HSE06-D3(BJ)": 0.87, "rev-vdW-DF2": 0.81, "RPBE": 0.93, "ωB97M-V on a cluster": 1.11}, "agreement": "The slab's 3 methods with dispersion span 0.06 eV, or 7% of r²SCAN+rVV10's value.", "zero_point_term_to_add_eV": {"r²SCAN+rVV10": -0.07}}, {"quantity": "saddle's energy from the gas", "definition": "The energy of the saddle less that of the reactants apart. It's negative where the saddle lies below the gas's level.", "eV": {"r²SCAN+rVV10": 0.06, "HSE06-D3(BJ)": -0.03, "rev-vdW-DF2": 0.04, "RPBE": 1.45, "ωB97M-V on a cluster": 0.25}, "agreement": "The slab's 3 methods with dispersion lie on both sides of zero, and span 0.09 eV. RPBE, without dispersion, has the same sign as r²SCAN+rVV10."}, {"quantity": "reverse barrier", "definition": "The energy of the saddle less that of the path's end.", "eV": {"r²SCAN+rVV10": 0.8, "HSE06-D3(BJ)": 0.91, "rev-vdW-DF2": 0.77, "RPBE": 0.8, "ωB97M-V on a cluster": 0.99}, "agreement": "The slab's 3 methods with dispersion span 0.14 eV, or 18% of r²SCAN+rVV10's value.", "zero_point_term_to_add_eV": {"r²SCAN+rVV10": -0.16}}, {"quantity": "largest rise", "definition": "Each method's own largest rise from one state to a later one, between the reactants and the products, among the states that it calculated. In r²SCAN+rVV10 it's from the path's start to the products apart.", "eV": {"r²SCAN+rVV10": 1.37, "HSE06-D3(BJ)": 1.21, "rev-vdW-DF2": 1.21, "RPBE": 1.45, "ωB97M-V on a cluster": 1.37}, "agreement": "The slab's 3 methods with dispersion span 0.16 eV, or 12% of r²SCAN+rVV10's value."}, {"quantity": "adsorption energy", "definition": "The energy of the path's start less that of the reactants apart. It's negative where the gas binds, before it reacts. Only places near the reacting sites were searched.", "eV": {"r²SCAN+rVV10": -0.78, "HSE06-D3(BJ)": -0.9, "rev-vdW-DF2": -0.77, "RPBE": 0.52, "ωB97M-V on a cluster": -0.86}, "agreement": "The slab's 3 methods with dispersion agree on the sign, and span 0.13 eV, or 17% of r²SCAN+rVV10's value. RPBE, without dispersion, has the opposite sign to r²SCAN+rVV10."}, {"quantity": "reaction energy", "definition": "The energy of the products apart less that of the reactants apart. It's negative where the step releases energy. The surface after was relaxed from this path's end, and may not be in its lowest form.", "eV": {"r²SCAN+rVV10": 0.59, "HSE06-D3(BJ)": 0.27, "rev-vdW-DF2": 0.44, "RPBE": 0.88, "ωB97M-V on a cluster": 0.51}, "agreement": "The slab's 3 methods with dispersion agree on the sign, and span 0.32 eV, or 54% of r²SCAN+rVV10's value. RPBE, without dispersion, has the same sign as r²SCAN+rVV10."}, {"quantity": "reaction energy before anything leaves", "definition": "The energy of the path's end less that of the reactants apart.", "eV": {"r²SCAN+rVV10": -0.74, "HSE06-D3(BJ)": -0.94, "rev-vdW-DF2": -0.72, "RPBE": 0.65, "ωB97M-V on a cluster": -0.74}, "agreement": "The slab's 3 methods with dispersion agree on the sign, and span 0.22 eV, or 30% of r²SCAN+rVV10's value. RPBE, without dispersion, has the opposite sign to r²SCAN+rVV10."}, {"quantity": "desorption energy of what leaves", "definition": "The energy of the products apart less that of the path's end. It includes the surface's relaxation afterwards, and no barrier to it was searched for.", "eV": {"r²SCAN+rVV10": 1.32, "HSE06-D3(BJ)": 1.21, "rev-vdW-DF2": 1.16, "RPBE": 0.23, "ωB97M-V on a cluster": 1.26}, "agreement": "The slab's 3 methods with dispersion agree on the sign, and span 0.16 eV, or 12% of r²SCAN+rVV10's value. RPBE, without dispersion, has the same sign as r²SCAN+rVV10."}], "rate_constants": {"about": "log₁₀ of rates in s⁻¹ over one saddle at one site, by harmonic transition-state theory. Each takes its method's energies, and r²SCAN+rVV10's quantum vibrations of the atoms that the zero-point terms cover, with those under 50 cm⁻¹ raised to that. The spread is that of the methods with dispersion. It isn't the whole error, since tunnelling, other paths, anharmonic motion and the other atoms' entropy are left out. None is given where a barrier is too low for the theory, or from a molecule that the method binds by under 3kT. They haven't been checked against measurements, and aren't rates of growth or etching.", "tables": [{"of": "From the path's start over the saddle. The molecule can desorb instead, so this doesn't rank gases by how readily they react. The products lie above this saddle, so the whole step can be far slower.", "rates": [{"celsius": 100, "log10_per_second": {"r²SCAN+rVV10": 2.2, "HSE06-D3(BJ)": 1.9, "rev-vdW-DF2": 2.6, "RPBE": null, "ωB97M-V on a cluster": -1.3}, "spread_in_decades": 3.9}, {"celsius": 200, "log10_per_second": {"r²SCAN+rVV10": 4.5, "HSE06-D3(BJ)": 4.2, "rev-vdW-DF2": 4.8, "RPBE": null, "ωB97M-V on a cluster": 1.7}, "spread_in_decades": 3.1}, {"celsius": 300, "log10_per_second": {"r²SCAN+rVV10": 6.0, "HSE06-D3(BJ)": 5.8, "rev-vdW-DF2": 6.3, "RPBE": null, "ωB97M-V on a cluster": 3.7}, "spread_in_decades": 2.6}, {"celsius": 400, "log10_per_second": {"r²SCAN+rVV10": 7.0, "HSE06-D3(BJ)": 6.9, "rev-vdW-DF2": 7.3, "RPBE": null, "ωB97M-V on a cluster": 5.1}, "spread_in_decades": 2.2}]}, {"of": "Backwards from the path's end over the saddle. The molecule can desorb instead, so this doesn't rank gases by how readily they react.", "rates": [{"celsius": 100, "log10_per_second": {"r²SCAN+rVV10": 4.1, "HSE06-D3(BJ)": 2.6, "rev-vdW-DF2": 4.5, "RPBE": 4.1, "ωB97M-V on a cluster": 1.5}, "spread_in_decades": 3.0}, {"celsius": 200, "log10_per_second": {"r²SCAN+rVV10": 5.9, "HSE06-D3(BJ)": 4.7, "rev-vdW-DF2": 6.3, "RPBE": 5.9, "ωB97M-V on a cluster": 3.9}, "spread_in_decades": 2.4}, {"celsius": 300, "log10_per_second": {"r²SCAN+rVV10": 7.1, "HSE06-D3(BJ)": 6.2, "rev-vdW-DF2": 7.4, "RPBE": 7.2, "ωB97M-V on a cluster": 5.5}, "spread_in_decades": 1.9}, {"celsius": 400, "log10_per_second": {"r²SCAN+rVV10": 8.0, "HSE06-D3(BJ)": 7.2, "rev-vdW-DF2": 8.3, "RPBE": 8.0, "ωB97M-V on a cluster": 6.6}, "spread_in_decades": 1.7}]}]}, "notes": ["A separate search over sites and conformers found no product of this equation alone that lies more than 0.05 eV below this path's.", "HSE06-D3(BJ)'s exact exchange is on VASP's coarser grid (PRECFOCK = Fast). "], "states": {"about": "All of these are r²SCAN+rVV10's, unless a key names another method. An atom's number is its place in the cell, and a bonded neighbour is any atom within about 1.3 times the sum of the covalent radii, which at a saddle can be a mere contact. Energies count from the surface before the step, with any arriving gas far away. An imaginary wavenumber is from DFT's curvature along a direction that the optimiser's model gave, so its size is roughly a lower limit. Stiff vibrations are the harmonic ones above 1300 cm⁻¹, of the atoms around the reacting bonds alone. A slab's gap and edges are those of the whole thin slab at its k-points, surface states and underside included, so they aren't the material's own. Those points omit Γ, so they can overstate even the slab's gap, and serve only to compare states. Where a molecule has no bound empty level, its LUMO is a state of its box. The dipole is the whole cell's, and is positive where its positive end is on top. Bader's charges are left out where their basins were doubtful, and on a slab with covalent bonds between like atoms, where their signs can mislead. Hirshfeld's are on another scale, and are usually several times smaller. ", "in_order": [{"state": "the surface before the step", "is": "a minimum", "lengths_Å": {"Si55–H79": 1.49}, "stiff_vibrations_per_cm": [2153, 2159], "bonded_neighbours_Å": {"Si55": "H79 1.49, Si47 2.35, Si42 2.36, Si54 2.41", "H79": "Si55 1.49"}, "hirshfeld_charges_e": {"Si55": 0.07, "H79": -0.07}, "gap_eV": {"r²SCAN+rVV10": 1.69, "HSE06-D3(BJ)": 2.12}, "band_edges_from_the_vacuum_eV": {"r²SCAN+rVV10": {"highest_filled": -5.25, "lowest_empty": -3.56}, "HSE06-D3(BJ)": {"highest_filled": -5.5, "lowest_empty": -3.38}}, "dipole_e_Å": 0.04}, {"state": "the arriving gas", "is": "a molecule of AlC₉H₂₁O₃", "lengths_Å": {"Al81–O85": 1.69}, "stiff_vibrations_per_cm": [1313, 1358, 2981], "bonded_neighbours_Å": {"Al81": "O85 1.69, O107 1.69, O96 1.69", "O85": "C83 1.42, Al81 1.69"}, "hirshfeld_charges_e": {"Al81": 0.65, "O85": -0.29}, "homo_lumo_gap_eV": {"r²SCAN+rVV10": 6.0, "HSE06-D3(BJ)": 6.74}}, {"state": "the path's start", "is": "a minimum", "energy_eV": -0.78, "lengths_Å": {"H79–O85": 2.49, "Al81–Si55": 3.16, "Si55–H79": 1.51, "Al81–O85": 1.7}, "stiff_vibrations_per_cm": [1306, 1355, 2087, 2193, 2964], "bonded_neighbours_Å": {"Si55": "H79 1.51, Si42 2.35, Si47 2.35, Si54 2.40", "H79": "Si55 1.51, Al81 1.92", "Al81": "O107 1.70, O96 1.70, O85 1.70, H79 1.92", "O85": "C83 1.42, Al81 1.70"}, "hirshfeld_charges_e": {"Si55": 0.11, "H79": -0.06, "Al81": 0.54, "O85": -0.29}, "gap_eV": {"r²SCAN+rVV10": 1.68, "HSE06-D3(BJ)": 2.12}, "dipole_e_Å": 0.0, "other_bonds_since_the_reactants": "H79–Al81 formed"}, {"state": "the saddle", "is": "a saddle", "energy_eV": 0.06, "lengths_Å": {"H79–O85": 1.31, "Al81–Si55": 2.67, "Si55–H79": 1.83, "Al81–O85": 1.79}, "angles_deg": {"Si55–H79–O85": 158, "Al81–O85–H79": 72, "H79–Si55–Al81": 44, "O85–Al81–Si55": 85}, "imaginary_wavenumber_per_cm": 1134, "stiff_vibrations_per_cm": [1314, 1354, 1479, 2159, 3020], "bonded_neighbours_Å": {"Si55": "H79 1.83, Si42 2.35, Si47 2.36, Si54 2.43, Al81 2.67", "H79": "Si55 1.83, Al81 1.87", "Al81": "O107 1.69, O96 1.69, O85 1.79, H79 1.87, Si55 2.67", "O85": "C83 1.45, Al81 1.79"}, "hirshfeld_charges_e": {"Si55": -0.01, "H79": 0.03, "Al81": 0.49, "O85": -0.19}, "gap_eV": {"r²SCAN+rVV10": 1.69, "HSE06-D3(BJ)": 2.12}, "dipole_e_Å": 0.34}, {"state": "the path's end", "is": "a minimum", "energy_eV": -0.74, "lengths_Å": {"H79–O85": 0.97, "Al81–Si55": 2.46, "Si55–H79": 3.43, "Al81–O85": 1.92}, "stiff_vibrations_per_cm": [1313, 1393, 2147, 3047, 3681], "bonded_neighbours_Å": {"Si55": "Si47 2.36, Si42 2.37, Si54 2.42, Al81 2.46", "H79": "O85 0.97", "Al81": "O96 1.70, O107 1.72, O85 1.92, Si55 2.46", "O85": "H79 0.97, C83 1.50, Al81 1.92"}, "hirshfeld_charges_e": {"Si55": -0.06, "H79": 0.18, "Al81": 0.42, "O85": -0.12}, "gap_eV": {"r²SCAN+rVV10": 1.7, "HSE06-D3(BJ)": 2.13}, "dipole_e_Å": 0.46}, {"state": "the surface after the step", "is": "a minimum", "lengths_Å": {"Al81–Si55": 2.42}, "stiff_vibrations_per_cm": [2150], "bonded_neighbours_Å": {"Si55": "Si42 2.36, Si47 2.36, Si54 2.41, Al81 2.42", "Al81": "O96 1.68, O107 1.70, Si55 2.42"}, "hirshfeld_charges_e": {"Si55": -0.04, "Al81": 0.49}, "gap_eV": {"r²SCAN+rVV10": 1.7, "HSE06-D3(BJ)": 2.13}, "band_edges_from_the_vacuum_eV": {"r²SCAN+rVV10": {"highest_filled": -5.05, "lowest_empty": -3.35}, "HSE06-D3(BJ)": {"highest_filled": -5.32, "lowest_empty": -3.19}}, "dipole_e_Å": 0.18}, {"state": "the leaving gas", "is": "a molecule of C₃H₈O", "lengths_Å": {"H79–O85": 0.96}, "stiff_vibrations_per_cm": [1335, 1385, 2952, 3785], "bonded_neighbours_Å": {"H79": "O85 0.96", "O85": "H79 0.96, C83 1.43"}, "hirshfeld_charges_e": {"H79": 0.15, "O85": -0.23}, "homo_lumo_gap_eV": {"r²SCAN+rVV10": 6.25, "HSE06-D3(BJ)": 6.88}}]}, "structures": {"about": "Positions in Å of the reacting groups and the atoms that hold them, with the vacuum along +z. The slab is periodic in its plane, so two bonded atoms may be printed a cell apart. The minima and saddles are r²SCAN+rVV10's.", "the path's start": "Si42 6.86 9.43 13.69; Si47 9.60 12.17 13.73; Si54 10.37 8.64 14.95; Si55 8.67 10.34 14.87; H79 8.17 10.78 16.22; Al81 8.53 10.22 18.02; C82 8.12 13.49 17.78; C83 7.35 12.69 18.82; C84 7.93 12.89 20.21; O85 7.32 11.31 18.50; H86 7.70 13.33 16.78; H87 8.08 14.56 18.00; H88 9.17 13.17 17.77; H89 6.30 13.03 18.82; H90 7.90 13.94 20.51; H91 7.37 12.30 20.94; H92 8.98 12.56 20.22; C93 6.20 8.35 19.37; C94 7.30 7.65 18.59; C95 8.14 6.75 19.48; O96 8.14 8.57 17.92; H97 5.63 9.02 18.72; H98 6.63 8.96 20.17; H99 5.52 7.62 19.82; H100 6.82 7.02 17.82; H101 7.53 5.98 19.94; H102 8.93 6.26 18.89; H103 8.62 7.34 20.27; C104 12.21 11.38 19.05; C105 11.41 10.24 18.46; C106 11.28 9.08 19.43; O107 10.15 10.73 18.06; H108 11.73 11.74 19.97; H109 12.26 12.22 18.34; H110 13.23 11.07 19.29; H111 11.94 9.87 17.56; H112 12.26 8.70 19.73; H113 10.75 9.40 20.33; H114 10.72 8.26 18.98", "the saddle": "Si42 6.88 9.42 13.70; Si47 9.59 12.14 13.75; Si54 10.35 8.67 14.93; Si55 8.62 10.38 14.97; H79 7.73 11.04 16.43; Al81 8.64 9.91 17.60; C82 8.10 13.39 17.71; C83 7.15 12.37 18.31; C84 7.37 12.19 19.80; O85 7.29 11.09 17.66; H86 7.94 13.49 16.63; H87 7.94 14.37 18.16; H88 9.14 13.09 17.88; H89 6.11 12.68 18.13; H90 7.19 13.13 20.33; H91 6.67 11.44 20.20; H92 8.39 11.86 20.00; C93 6.57 8.24 19.50; C94 7.45 7.43 18.56; C95 8.39 6.51 19.31; O96 8.19 8.28 17.70; H97 5.90 8.90 18.94; H98 7.20 8.86 20.16; H99 5.97 7.59 20.13; H100 6.79 6.82 17.92; H101 7.83 5.78 19.90; H102 9.04 5.97 18.61; H103 9.03 7.09 19.99; C104 12.12 11.40 19.09; C105 11.40 10.23 18.46; C106 11.51 8.97 19.30; O107 10.04 10.59 18.28; H108 11.70 11.62 20.07; H109 12.02 12.29 18.46; H110 13.19 11.18 19.20; H111 11.85 10.03 17.48; H112 12.56 8.68 19.43; H113 11.07 9.13 20.29; H114 10.99 8.13 18.82", "the path's end": "Si42 6.90 9.45 13.74; Si47 9.58 12.14 13.74; Si54 10.34 8.68 14.92; Si55 8.65 10.40 15.03; H79 6.27 11.78 17.08; Al81 8.26 10.40 17.46; C82 7.95 13.86 17.89; C83 6.94 12.97 18.57; C84 7.25 12.67 20.01; O85 6.86 11.66 17.84; H86 7.71 14.00 16.83; H87 7.95 14.85 18.36; H88 8.95 13.43 17.97; H89 5.93 13.38 18.47; H90 7.27 13.60 20.57; H91 6.48 12.02 20.45; H92 8.23 12.18 20.09; C93 6.32 8.70 19.75; C94 7.14 7.97 18.69; C95 8.33 7.24 19.30; O96 7.57 8.86 17.68; H97 5.48 9.22 19.28; H98 6.95 9.44 20.26; H99 5.93 8.00 20.49; H100 6.49 7.22 18.20; H101 8.00 6.47 20.00; H102 8.92 6.77 18.51; H103 8.97 7.95 19.84; C104 11.51 12.13 19.09; C105 10.90 10.91 18.41; C106 11.40 9.63 19.04; O107 9.49 10.99 18.50; H108 11.23 12.15 20.15; H109 11.15 13.06 18.62; H110 12.60 12.11 19.01; H111 11.20 10.92 17.35; H112 12.49 9.55 18.96; H113 11.13 9.60 20.10; H114 10.96 8.75 18.56"}, "notes_on_the_results": {"doubts": ["In the saddle the molecule comes within 2.7 Å of its periodic image, so the values are those of a crowded layer."]}, "run_times": ["search for the step's paths with the learned potential PET-MAD and D3(BJ) (114 atoms): 2,727 s on 16 vCPUs (AMD EPYC).", "first guesses at the step's saddles with the learned potential PET-MAD and D3(BJ) (114 atoms): 520 s on 16 vCPUs (AMD EPYC).", "searches for saddles and their ends with a learned potential, and not DFT, 3 runs (114 atoms): 29 to 103 s each on one shared H100.", "relaxations with a learned potential, and not DFT, 2 runs (102 to 114 atoms): 40 s each on one shared H100.", "checks of the proposed structures with the learned potential PET-MAD and D3(BJ), 2 runs (114 atoms): 51 to 322 s each on 8 vCPUs (AMD EPYC).", "search for the lowest product with the learned potential PET-MAD and D3(BJ) (114 atoms): 281 s on 16 vCPUs (Intel Xeon).", "single points of a molecule or a capped cluster in HSE06-D3(BJ), ωB97M-V, r²SCAN+rVV10, in a triple-zeta basis, in PySCF, 2 runs (12 to 14 atoms): 44 to 63 s each on 8 vCPUs (AMD EPYC).", "single points of a molecule or a capped cluster in HSE06-D3(BJ), ωB97M-V, r²SCAN+rVV10, in a triple-zeta basis, in PySCF, 5 runs (34 to 48 atoms): 237 to 756 s each on 16 vCPUs (AMD EPYC)."]}